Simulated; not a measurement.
{"material": "V on AlGaN₂(0001)", "family": "contacts to nitride semiconductors", "design": {"semiconductor": "AlGaN2", "face": "(0001)", "contact": "V"}, "name": "V on AlGaN₂(0001)", "semiconductor": "AlGaN2", "semiconductor_face": "(0001)", "contact": "V", "contact_structure": "bcc", "contact_space_group": "Im-3m", "spin": "none, so any magnetic order is left out", "terminating_element": null, "segregated_element": null, "method": "Periodic cells of alternating semiconductor and contact, each with two interfaces and its own orientation of the contact, which takes the strain. The learned potential PET-MAD chose each cell's endings and arrangement. Our DFT code then relaxed all but the semiconductor's middle in r²SCAN (PAW, 480 eV). A barrier joins r²SCAN's Fermi level to the bulk's HSE06 band edges through the electrostatic potential in that middle, with spin–orbit coupling in the valence edge. It is the named face's, and the interface energy is the mean of that face's and the opposite one's. The interface energy is against the bulk semiconductor and the strained contact, whose strain energy is the learned potential's, at the chemical potentials given, which are in the middle of any range that is left free, and against the pure element for any added atoms. That with no reservoir has each cell at the potentials that favour it least, of those that the two crystals allow with the difference between the two mixed elements held as given. A relaxation has settled once its forces are under 0.12 eV/Å and the next step promises under 0.03 eV, or once they are under 0.35 eV/Å and two steps have gained under 0.03 eV.", "check_against_measurements": {"summary": "This method failed its comparison with measurements on such contacts. Against published electron barriers of 13 contacts on GaN and AlN, it was 1.16 eV off (root mean square), though studies of n-type and p-type layers differ by more than that among themselves. Within one study, the difference between two contacts was 1.00 eV off, which is worse than the 0.42 eV of predicting none. AlGaN₂, BN, most compounds and interface energies are unchecked. That comparison came before the search was made to favour stoichiometric faces, and a rerun of most of its cases was still worse than predicting none. The calculated gaps of GaN and AlN are 3.15 and 5.61 eV, against a measured 3.43 (Liu et al., MRS Proceedings) and 6.02 (Physical Review B 82, 075208, 2010). So these values are this method's, and aren't known to be a real contact's.", "properties": {}}, "notes": ["across this face the ordered alloy is a stack of pure planes, and each face is tried with only three of its four endings, so which parent compound's layer the contact meets, and a surplus of up to a plane, needn't be a preference", "on this polar face the barrier is rough, as the potential's slope in the semiconductor's middle is followed in a straight line to the face", "every interface is clean and at 0 K; the search lets the outer 3 to 4 Å of each crystal mix, which for a reactive metal can take up most or all of the contact, as that may be only 11 Å thick", "the search is short and can miss the lowest arrangement, and the barriers have no image lowering or band bending", "the k-mesh is shifted to leave out the zone's centre, so states at a band's very edge aren't sampled; a negative barrier means that the Fermi level lies in the band, and its size is rough", "VASP supplied the band edges' small steps from the k-mesh to the true extrema, and the spin–orbit shift", "the two mixed elements' chemical potentials differ as the energies of formation of AlN and GaN do, or as nearly as the contact allows", "in choosing the cells, any more or less N than a stoichiometric face has was priced at whichever end of the semiconductor's range of chemical potentials favours it least", "AlGaN₂ is an ordered crystal, which stands for the alloy with equal parts", "the search could add or remove outer atoms, so the element that meets the contact needn't be the one that usually ends this face"], "caution": "Some of these results are doubtful; see the notes after them.", "electron_barrier_eV": 0.47, "hole_barrier_eV": 3.72, "hse06_band_gap_eV": 4.18, "interface_energy_J_per_m2": -1.0, "interface_energy_with_no_reservoir_J_per_m2": -0.27, "values_are": "means over the cells", "cells_without_a_result": 0, "barrier_standard_error_eV": 0.27, "barrier_standard_error_is": "from the 0.27 eV by which such a contact's cells usually scatter", "chemical_potentials_against_the_elements_eV": {"Al": -2.6, "Ga": -0.65, "N": -0.65, "V": 0.0}, "cells": [{"contact_face": "(211)", "contact_strains_percent": [5.5, -6.8], "area_angstrom2": 42.8, "formula": "Al20Ga20N46V40", "electron_barrier_eV": 0.47, "hole_barrier_eV": 3.72, "interface_energy_J_per_m2": -1.0, "rough_electron_barrier_at_the_opposite_face_eV": 1.76, "k_mesh": [6, 4, 1], "largest_force_eV_per_angstrom": 0.095, "relaxation_settled": true, "thickest_mixed_layer_angstrom": 2.0, "contact_atoms": 40, "contact_atoms_over_3.6_angstrom_from_the_semiconductors": 10, "structure_from_the_learned_potential": {"lattice_angstrom": [[0.0, 5.448, 0.0], [-7.864, -2.724, 0.0], [2.206, -1.88, 34.081]], "species": ["V", "V", "V", "V", "V", "V", "V", "N", "N", "V", "N", "N", "V", "N", "V", "V", "V", "V", "Ga", "Ga", "Ga", "Ga", "Ga", "N", "N", "N", "N", "N", "Al", "Al", "Al", "Al", "Al", "N", "N", "N", "N", "N", "Ga", "Ga", "Ga", "Ga", "Ga", "N", "N", "N", "N", "N", "Al", "Al", "Al", "Al", "Al", "N", "N", "N", "N", "N", "Ga", "Ga", "Ga", "Ga", "Ga", "N", "N", "N", "N", "N", "Al", "Al", "Al", "Al", "Al", "N", "N", "N", "N", "N", "Ga", "Ga", "Ga", "Ga", "Ga", "Al", "Al", "Al", "N", "N", "N", "N", "N", "Al", "Al", "V", "V", "N", "N", "V", "N", "N", "N", "N", "V", "V", "V", "V", "V", "V", "V", "V", "V", "V", "V", "V", "V", "V", "V", "V", "V", "V", "V", "V", "V", "V", "V", "V"], "cartesian_positions_angstrom": [[-2.604, 3.131, -15.075], [-6.495, 0.376, -15.013], [-6.547, -2.358, -14.948], [-2.634, 0.259, -14.522], [-4.528, 2.025, -13.868], [-0.522, 4.658, -13.897], [-0.637, 2.048, -13.868], [-6.664, -0.935, -13.457], [-2.512, 1.982, -13.46], [-4.767, -0.852, -13.43], [-3.333, -0.098, -12.492], [-4.644, 3.022, -12.208], [-2.715, 3.495, -12.152], [-0.33, 4.744, -12.077], [-6.594, -2.264, -11.933], [-6.987, 0.456, -11.99], [-1.732, 0.691, -11.889], [-4.557, 1.199, -11.543], [-4.933, -0.841, -9.941], [-0.046, 1.745, -9.925], [-1.685, 4.491, -9.85], [-2.868, 1.883, -9.83], [-6.27, 1.806, -9.766], [-4.744, -0.91, -7.941], [0.001, 1.808, -7.92], [-3.108, 1.829, -7.886], [-1.579, 4.539, -7.9], [-6.292, 1.812, -7.851], [-3.163, 0.001, -7.326], [-4.702, 2.733, -7.322], [-6.301, -0.014, -7.302], [-0.008, 0.006, -7.31], [-1.552, 2.727, -7.292], [-6.294, -0.004, -5.43], [-3.153, -0.0, -5.447], [-4.716, 2.727, -5.443], [-0.006, 0.003, -5.435], [-1.566, 2.727, -5.424], [-7.863, -0.909, -4.744], [-4.719, -0.909, -4.752], [-6.291, 1.818, -4.758], [-1.577, 4.544, -4.751], [-3.146, 1.817, -4.756], [-7.864, -0.908, -2.798], [-4.718, -0.908, -2.798], [-6.291, 1.816, -2.798], [-1.573, 4.54, -2.798], [-3.145, 1.816, -2.798], [-6.291, 0.0, -2.226], [-3.145, 0.0, -2.226], [-4.718, 2.724, -2.226], [0.0, 0.0, -2.226], [-1.573, 2.724, -2.226], [-6.291, 0.0, -0.334], [-3.145, 0.0, -0.334], [-4.718, 2.724, -0.334], [0.0, 0.0, -0.334], [-1.573, 2.724, -0.334], [-7.864, -0.908, 0.334], [-4.718, -0.908, 0.334], [-6.291, 1.816, 0.334], [-1.573, 4.54, 0.334], [-3.145, 1.816, 0.334], [-7.864, -0.908, 2.3], [-4.718, -0.908, 2.3], [-6.291, 1.816, 2.3], [-1.573, 4.54, 2.3], [-3.145, 1.816, 2.3], [-6.291, 0.0, 2.872], [-3.145, 0.0, 2.872], [-4.718, 2.724, 2.872], [0.0, 0.0, 2.872], [-1.573, 2.724, 2.872], [-6.292, 0.008, 4.841], [-3.143, -0.004, 4.786], [-4.724, 2.727, 4.784], [0.005, 0.003, 4.783], [-1.578, 2.72, 4.787], [-7.886, -0.92, 5.403], [-4.698, -0.92, 5.404], [-6.291, 1.85, 5.424], [-1.562, 4.538, 5.394], [-3.159, 1.814, 5.396], [-1.6, 2.72, 7.915], [-3.122, -0.007, 7.919], [-6.293, 0.008, 7.653], [-7.87, -0.915, 7.45], [-4.715, -0.915, 7.45], [-3.178, 1.806, 7.384], [-1.544, 4.53, 7.38], [-6.293, 1.843, 7.488], [-4.684, 2.73, 8.051], [-0.038, 0.006, 8.05], [-2.723, 1.754, 10.028], [-1.995, 4.473, 10.037], [-0.209, -0.188, 9.934], [-4.509, 2.539, 9.937], [-6.292, 2.617, 10.471], [-3.407, -0.067, 10.792], [-1.307, 2.653, 10.791], [-6.289, -1.411, 11.606], [-6.291, 1.265, 11.68], [-0.402, 1.158, 11.565], [-4.313, -1.568, 11.563], [-0.3, 3.944, 11.673], [-4.419, 1.222, 11.672], [-2.375, 0.111, 12.694], [-2.336, 2.835, 12.696], [-6.292, -0.097, 13.03], [-6.291, 2.696, 13.128], [-4.243, -0.769, 14.148], [-0.482, 4.693, 14.148], [-4.241, 1.968, 14.135], [-0.473, 1.959, 14.144], [-2.357, 3.805, 15.367], [-6.299, 1.069, 15.426], [-2.355, 1.091, 15.351], [-6.302, -1.635, 15.442], [-0.446, 2.897, 16.683], [-4.285, 0.172, 16.631], [-0.437, 0.188, 16.636], [-4.284, 2.884, 16.637], [-6.287, -0.724, 17.826], [-2.32, -0.733, 17.895], [-6.324, 2.003, 17.858], [-2.394, 2.005, 17.958]]}, "structure_relaxed_in_r2scan": {"lattice_angstrom": [[0.0, 5.448, 0.0], [-7.864, -2.724, 0.0], [2.226, -1.9, 34.162]], "species": ["V", "V", "V", "V", "V", "V", "V", "N", "N", "V", "N", "N", "V", "N", "V", "V", "V", "V", "Ga", "Ga", "Ga", "Ga", "Ga", "N", "N", "N", "N", "N", "Al", "Al", "Al", "Al", "Al", "N", "N", "N", "N", "N", "Ga", "Ga", "Ga", "Ga", "Ga", "N", "N", "N", "N", "N", "Al", "Al", "Al", "Al", "Al", "N", "N", "N", "N", "N", "Ga", "Ga", "Ga", "Ga", "Ga", "N", "N", "N", "N", "N", "Al", "Al", "Al", "Al", "Al", "N", "N", "N", "N", "N", "Ga", "Ga", "Ga", "Ga", "Ga", "Al", "Al", "Al", "N", "N", "N", "N", "N", "Al", "Al", "V", "V", "N", "N", "V", "N", "N", "N", "N", "V", "V", "V", "V", "V", "V", "V", "V", "V", "V", "V", "V", "V", "V", "V", "V", "V", "V", "V", "V", "V", "V", "V", "V"], "cartesian_positions_angstrom": [[-2.668, 3.178, -14.997], [-6.51, 0.439, -15.0], [-6.557, -2.32, -14.991], [-2.675, 0.318, -14.513], [-4.495, 1.871, -13.737], [-0.576, 4.698, -13.917], [-0.646, 2.025, -13.901], [-6.687, -0.91, -13.478], [-2.471, 2.13, -13.356], [-4.81, -0.909, -13.46], [-3.512, 0.129, -12.599], [-4.741, 3.057, -12.173], [-2.884, 3.639, -12.072], [-0.409, 4.736, -12.091], [-6.691, -2.261, -11.997], [-7.042, 0.464, -12.0], [-1.79, 0.753, -11.936], [-4.719, 1.243, -11.453], [-4.777, -0.77, -9.885], [-0.039, 1.767, -9.938], [-1.559, 4.518, -9.872], [-2.925, 1.92, -9.837], [-6.47, 1.797, -9.744], [-4.732, -0.911, -7.895], [0.001, 1.808, -7.906], [-3.111, 1.834, -7.876], [-1.577, 4.543, -7.871], [-6.308, 1.805, -7.813], [-3.15, 0.006, -7.334], [-4.711, 2.722, -7.342], [-6.303, -0.018, -7.307], [-0.014, 0.011, -7.304], [-1.55, 2.732, -7.306], [-6.293, -0.007, -5.412], [-3.15, 0.003, -5.43], [-4.714, 2.723, -5.431], [-0.005, 0.006, -5.408], [-1.566, 2.727, -5.411], [-7.864, -0.907, -4.754], [-4.717, -0.912, -4.768], [-6.289, 1.816, -4.772], [-1.578, 4.544, -4.764], [-3.145, 1.818, -4.769], [-7.864, -0.908, -2.798], [-4.718, -0.908, -2.798], [-6.291, 1.816, -2.798], [-1.573, 4.54, -2.798], [-3.145, 1.816, -2.798], [-6.291, 0.0, -2.226], [-3.145, 0.0, -2.226], [-4.718, 2.724, -2.226], [0.0, 0.0, -2.226], [-1.573, 2.724, -2.226], [-6.291, 0.0, -0.334], [-3.145, 0.0, -0.334], [-4.718, 2.724, -0.334], [0.0, 0.0, -0.334], [-1.573, 2.724, -0.334], [-7.864, -0.908, 0.334], [-4.718, -0.908, 0.334], [-6.291, 1.816, 0.334], [-1.573, 4.54, 0.334], [-3.145, 1.816, 0.334], [-7.864, -0.908, 2.3], [-4.718, -0.908, 2.3], [-6.291, 1.816, 2.3], [-1.573, 4.54, 2.3], [-3.145, 1.816, 2.3], [-6.291, 0.0, 2.872], [-3.145, 0.0, 2.872], [-4.718, 2.724, 2.872], [0.0, 0.0, 2.872], [-1.573, 2.724, 2.872], [-6.291, 0.01, 4.82], [-3.148, -0.014, 4.753], [-4.738, 2.733, 4.766], [0.02, 0.009, 4.766], [-1.57, 2.71, 4.753], [-7.883, -0.917, 5.445], [-4.699, -0.917, 5.445], [-6.291, 1.841, 5.472], [-1.556, 4.535, 5.385], [-3.163, 1.811, 5.385], [-1.662, 2.74, 7.957], [-3.057, 0.016, 7.958], [-6.291, -0.022, 7.798], [-7.888, -0.912, 7.461], [-4.694, -0.911, 7.462], [-3.193, 1.804, 7.299], [-1.526, 4.529, 7.299], [-6.29, 1.825, 7.512], [-4.654, 2.718, 8.097], [-0.063, -0.008, 8.095], [-2.697, 1.78, 10.244], [-2.015, 4.503, 10.243], [-0.226, -0.23, 10.019], [-4.49, 2.493, 10.022], [-6.288, 2.69, 10.539], [-3.398, 0.005, 10.983], [-1.317, 2.731, 10.981], [-6.29, -1.319, 11.706], [-6.29, 1.354, 11.829], [-0.368, 1.227, 11.71], [-4.35, -1.489, 11.718], [-0.273, 4.02, 11.811], [-4.444, 1.294, 11.81], [-2.367, 0.167, 12.855], [-2.338, 2.89, 12.851], [-6.297, -0.021, 13.198], [-6.296, 2.767, 13.247], [-4.265, -0.721, 14.275], [-0.456, 4.735, 14.318], [-4.263, 2.018, 14.289], [-0.466, 2.002, 14.292], [-2.352, 3.867, 15.441], [-6.31, 1.121, 15.615], [-2.361, 1.143, 15.433], [-6.316, -1.611, 15.586], [-0.457, 2.909, 16.831], [-4.308, 0.195, 16.718], [-0.456, 0.201, 16.772], [-4.289, 2.914, 16.718], [-6.305, -0.699, 17.922], [-2.359, -0.679, 17.962], [-6.325, 2.025, 17.957], [-2.395, 2.053, 18.004]]}}], "notes_on_the_results": {"notes": ["in cell 1 one or more of the contact's atoms have at least four N neighbours, as in their nitride, which the mixed layer's thickness can miss; the barrier is that of this reacted interface", "in cell 1 the two interfaces together hold much more N than the semiconductor's formula gives, as the search could add and remove atoms; a real contact with less N to draw on could have another barrier", "in its cell the two crystals have mixed, so the interface isn't abrupt: the barrier there is that of the mixed layer found, and not of the contact's own crystal and face, and the interface energy includes the heat of that reaction, as far as this thin cell and short search let it go", "the search could add or remove atoms at the chemical potentials given, as if from a reservoir, and the interface energy includes what that gained; had the two crystals been their only source, with pure elements left over or the alloy's proportions shifted, the same cells would give −0.27 J/m², or less if those elements reacted in turn"]}, "run_times": ["structure search with the learned potential PET-MAD, 7 runs (126 to 211 atoms): 621 to 1,379 s each on 16 vCPUs (AMD EPYC, Intel Xeon).", "r²SCAN relaxation in our DFT code (126 atoms): 358 s on 16 vCPUs (AMD EPYC).", "r²SCAN single point in our DFT code (126 atoms): 544 s on 16 vCPUs (AMD EPYC)."]}